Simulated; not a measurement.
{"formula": "Mg2MnTi2S6", "space_group": "C2/m", "property": "altermagnetism and spin splitting", "method": {"name": "r²SCAN", "program": "dft", "known_error": "Its classing of a given order agreed with a second analysis for all 137 antiferromagnets in our tests, so it is as sure as the calculated order and structure."}, "notes": ["These values belong to the calculated collinear order, which may well not be the real one, and another order would have others.", "In the calculated order, spins are parallel out to 3.35 Å, and opposed in all of the Mn–Ti pairs at 3.50 Å and in none of the Ti–Ti pairs at 3.69 Å. The real crystal's pattern can be another.", "The remaining notes are on the crystal's structure and ground state.", "Without a U, r²SCAN can turn an insulating sulfide or selenide with moments into a metal, as r²SCAN did GaV₄S₈ in our tests, though most such metals had no gap in HSE06 either.", "r²SCAN can give a metal moments that are too large, or that the real one lacks, and can choose the wrong order."], "caution": "The crystal's structure or ground state is in some doubt; see the notes after the results.", "values": {"is_altermagnet": false, "largest_spin_moment_within_a_sphere_μB": 4.24}, "structure": {"cell": {"a": 6.144, "b": 10.766, "c": 6.338, "beta": 108.13}, "sites": [["Mg", "4g", 0, 0.1684, 0], ["Mn", "2c", 0, 0, 0.5], ["Ti", "4h", 0, 0.3446, 0.5], ["S", "4i", 0.2551, 0, 0.2542], ["S", "8j", 0.2429, 0.1749, 0.7361]], "relaxed_in": "r²SCAN", "starting_structure": "a calculated one from the Alexandria database"}, "ground_state": {"method": "r²SCAN", "program": "dft", "energy_above_hull_meV_per_atom": 78, "magnetic_order": "antiferromagnetic", "kind_of_order_is_decided_in_this_method": false}, "notes_on_the_results": {"notes": ["It isn't an altermagnet, since a translation takes one spin's atoms to the other's, which makes the two spins' bands the same at every k-point. None of the orders that were searched is one.", "The remaining notes are on the crystal's structure and ground state.", "The magnetic order is undecided, since the lowest states are too close to rank with confidence."]}}